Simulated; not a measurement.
{"material": "amorphous SiO₂/largely crystalline HfO₂ with an oxide layer of 75% Mo and 25% In", "family": "dipole layers between amorphous silica and largely crystalline hafnia", "design": {"dopant": "Mo", "codopant": "In", "share": 25}, "added_cations_1e14_per_cm2": {"In": 1.81, "Mo": 5.44}, "method": "Learned potentials made this structure. NEP89 quenched the two films, and PET-MAD relaxed them, and then, with every mass set to 25 u, melted the middle of the stack at 5000 K, held it at 3200 K for 4.5 ps, cooled it to 1400 K in 9 ps and then to 100 K, and relaxed it. r²SCAN at 500 eV (PAW, Γ point, dipole correction) then relaxed it for up to 12 steps, towards 0.12 eV/Å. Atoms tagged 0 stayed where the potentials put them, and those tagged 2 moved as one body. The undoped stacks' and crystalline oxides' values were calculated beforehand in the DFT code, with the same PAW files. A threshold shift is the vacuum step of a blank, which is the same stack with a layer of HfO₂, less this stack's.", "check_against_measurements": "This method missed its check: for six elements, differences between mean shifts were 0.32 V off, where 0.25 was allowed and predicting no change gives 0.44. That supports a large change's direction, and not its size. The other quantities are unchecked. No measured shift was compared for In. No measured shift was compared for Mo.", "limits": "There is no silicon channel, gate metal or fixed charge, and the layer was put at the interface by hand. The potentials have no explicit long-range electrostatics. PET-MAD's energies favour large dipoles more than r²SCAN's do, so it probably exaggerates differences between layers. The slab's free faces can set its gap. The melt's height is fixed by an assumed volume for each oxide, which the added thickness mostly repeats.", "note": "This is one small glass. Its step scatters from glass to glass by 0.6 to 1.2 V, depending on the layer, so only the mean of many is a prediction. A state's shares are as the DFT code divides it among the atoms, and another division would give other shares.", "zero_of_the_shifts": "The blank only adds HfO₂ to HfO₂, which should shift nothing, yet its vacuum step lies 0.26 ± 0.05 V from that of the stack with no layer, for an unknown cause. So the zero of these shifts is unsure by about that much, and those from the blank were mostly more negative than the measured ones.", "threshold_shift_of_all_cells_V": {"mean": -0.289, "standard_error": 0.073, "cells": 125, "mean_from_the_stack_with_no_layer": -0.028}, "r2SCAN": {"vacuum_step_hafnia_less_silica_eV": -2.424, "slab_gap_eV": 2.326, "highest_filled_state_shares": {"O": 0.96, "Si": 0.01, "Hf": 0.01, "In": 0.01, "Mo": 0.01}, "lowest_empty_state_shares": {"O": 0.36, "Si": 0.0, "Hf": 0.06, "In": 0.0, "Mo": 0.58}, "threshold_shift_V": 0.853, "largest_force_left_eV_per_angstrom": 0.055, "dopants": {"In": {"effective_coordination_number": 3.86, "oxygen_bond_angstrom": 2.038, "share_of_its_oxygens_on_Si": 0.38, "share_of_its_oxygens_on_Hf": 0.12}, "Mo": {"effective_coordination_number": 4.15, "oxygen_bond_angstrom": 1.797, "share_of_its_oxygens_on_Si": 0.07, "share_of_its_oxygens_on_Hf": 0.59}}, "Si_O_Si_bridges": 44, "oxygens_on_one_Si": 8, "O_O_bonds": 0}, "structure_from_the_learned_potentials": {"cell_angstrom": [10.5, 10.5, 30.0], "elements": "O Si Si O O Si Si O O Si O O O O O O Si Si O O O O O Si O O O O O Si O O Si Si Si O O O O O Si O Si O O Si O Si O O O O O O Si Si Si O Si O Si O O O O O Si Si Si O O O O O O O Hf O O Hf Hf O Hf O Hf O O Hf O O O Hf O O Hf O Hf O O Hf O O O O Hf O O O Hf Hf O O O Hf O Hf O Hf O O O Hf O Hf O Hf O O O Hf O O Hf O O Hf O Hf O O O Hf O O In Mo Mo O O O O Mo O O In O O O O Mo O O O Mo O O O O Mo O O O O", "tags": "01110110100100100000110011110000010110001101001101000110001101001101100012212112121121211212222111121122221221122221211121122112121112212211212211111111111111111111111111111", "positions_angstrom": [[3.617, 1.126, 7.158], [10.374, 2.797, 10.621], [7.444, 2.087, 10.788], [7.886, 0.805, 9.897], [2.63, 7.328, 5.332], [6.766, 5.746, 11.55], [2.638, 1.663, 11.177], [6.095, 4.151, 5.568], [9.082, 9.821, 15.639], [1.507, 3.139, 5.954], [9.418, 0.23, 5.785], [2.045, 8.503, 9.706], [2.141, 4.634, 5.715], [0.182, 6.115, 5.777], [6.408, 2.93, 9.84], [10.441, 2.784, 5.622], [6.279, 2.517, 5.759], [1.749, 6.162, 6.108], [7.219, 9.412, 6.637], [8.988, 1.961, 7.708], [2.602, 0.043, 11.563], [8.868, 2.743, 11.296], [2.459, 2.173, 5.058], [8.832, 9.543, 6.738], [6.881, 6.782, 12.763], [4.348, 8.565, 10.829], [5.496, 10.074, 13.742], [2.027, 8.008, 12.178], [9.32, 8.074, 6.342], [2.61, 7.685, 8.427], [4.846, 8.746, 6.098], [6.202, 2.205, 7.358], [6.778, 5.261, 6.559], [1.847, 1.672, 15.335], [9.443, 6.507, 6.713], [10.433, 1.449, 9.697], [6.489, 1.799, 12.04], [1.699, 2.822, 7.549], [9.465, 6.393, 8.345], [7.808, 2.2, 5.307], [0.571, 7.196, 12.197], [5.782, 6.373, 10.438], [3.26, 8.761, 5.875], [0.037, 6.756, 10.729], [5.09, 1.649, 5.042], [9.194, 1.832, 6.083], [2.833, 1.572, 9.583], [2.765, 8.976, 11.09], [9.324, 9.931, 8.236], [8.187, 5.554, 10.72], [3.969, 6.852, 8.741], [2.619, 8.9, 7.352], [6.53, 4.688, 8.059], [2.938, 9.331, 17.365], [5.353, 2.926, 12.435], [3.077, 2.262, 8.185], [6.088, 8.315, 7.004], [6.265, 6.781, 6.514], [9.591, 5.732, 9.884], [1.253, 2.526, 11.494], [3.602, 1.123, 5.527], [3.906, 2.506, 11.745], [8.343, 5.433, 6.214], [1.749, 6.509, 7.715], [0.871, 0.75, 14.474], [4.35, 7.986, 15.294], [5.746, 3.326, 8.436], [9.16, 0.878, 8.897], [5.06, 7.57, 9.717], [5.972, 8.356, 8.637], [3.092, 10.142, 5.024], [4.138, 3.494, 8.285], [8.253, 4.862, 15.355], [0.278, 7.871, 22.952], [0.327, 9.622, 24.907], [8.953, 3.98, 19.944], [1.693, 9.621, 23.432], [5.561, 5.287, 16.416], [3.898, 2.799, 21.259], [6.942, 2.614, 23.45], [0.31, 7.856, 20.871], [5.53, 0.869, 22.962], [7.612, 2.58, 19.26], [3.011, 5.736, 14.807], [9.533, 4.365, 24.542], [1.504, 7.905, 19.324], [8.385, 9.618, 24.972], [7.914, 5.953, 19.509], [8.543, 6.562, 17.666], [8.053, 4.364, 23.164], [7.558, 1.483, 14.861], [6.941, 6.115, 23.45], [3.128, 9.619, 24.966], [8.387, 6.118, 24.972], [1.692, 2.62, 23.429], [6.725, 9.511, 21.396], [0.088, 0.7, 20.852], [0.907, 2.554, 21.114], [7.014, 7.929, 19.547], [6.945, 9.616, 23.446], [1.471, 9.631, 21.295], [4.224, 9.785, 20.939], [5.571, 2.614, 24.923], [5.526, 4.364, 22.964], [1.691, 6.121, 23.432], [2.808, 7.871, 23.148], [8.387, 9.61, 18.144], [8.056, 7.866, 23.159], [9.532, 7.867, 24.542], [5.11, 4.326, 20.896], [4.098, 6.176, 21.189], [5.527, 7.86, 22.963], [8.386, 2.614, 24.976], [9.534, 0.868, 24.541], [5.572, 6.112, 24.923], [5.251, 1.057, 14.966], [0.276, 4.369, 22.95], [5.006, 1.209, 20.782], [6.524, 0.576, 19.372], [9.582, 6.33, 20.495], [0.329, 2.62, 24.908], [0.242, 4.453, 20.77], [6.653, 2.667, 21.292], [4.275, 4.368, 24.544], [5.571, 9.616, 24.913], [2.873, 6.23, 19.493], [6.678, 5.929, 21.158], [2.81, 0.868, 23.146], [5.554, 2.922, 19.225], [4.275, 7.867, 24.544], [1.862, 3.121, 14.502], [4.048, 7.94, 19.322], [2.793, 9.647, 19.453], [2.806, 4.373, 23.148], [0.328, 6.118, 24.908], [2.091, 2.361, 18.601], [0.281, 0.874, 22.95], [4.276, 0.867, 24.543], [4.531, 5.107, 19.044], [7.111, 4.52, 18.227], [8.058, 0.867, 23.156], [5.345, 7.906, 20.857], [3.129, 2.619, 24.959], [3.129, 6.121, 24.963], [0.152, 9.409, 14.374], [7.796, 9.774, 19.736], [7.432, 5.906, 16.374], [0.805, 5.776, 13.009], [2.833, 6.507, 17.388], [3.422, 3.452, 17.39], [1.326, 1.996, 16.854], [7.949, 0.548, 16.254], [8.764, 1.1, 20.176], [3.578, 1.074, 19.183], [5.971, 8.158, 13.886], [0.568, 5.248, 15.871], [5.78, 2.506, 16.646], [5.122, 2.775, 13.999], [1.473, 6.106, 21.274], [2.919, 7.904, 16.3], [1.625, 4.347, 19.294], [6.006, 4.379, 12.054], [6.33, 10.368, 16.472], [1.531, 4.938, 14.527], [1.113, 0.592, 19.175], [1.432, 8.08, 15.351], [9.4, 9.315, 20.713], [7.093, 7.39, 15.508], [5.125, 3.875, 17.506], [10.354, 4.261, 9.877], [3.34, 1.058, 15.415], [10.034, 8.181, 12.926], [8.386, 1.782, 17.55]]}, "structure_after_r2SCAN": {"cell_angstrom": [10.5, 10.5, 30.0], "elements": "O Si Si O O Si Si O O Si O O O O O O Si Si O O O O O Si O O O O O Si O O Si Si Si O O O O O Si O Si O O Si O Si O O O O O O Si Si Si O Si O Si O O O O O Si Si Si O O O O O O O Hf O O Hf Hf O Hf O Hf O O Hf O O O Hf O O Hf O Hf O O Hf O O O O Hf O O O Hf Hf O O O Hf O Hf O Hf O O O Hf O Hf O Hf O O O Hf O O Hf O O Hf O Hf O O O Hf O O In Mo Mo O O O O Mo O O In O O O O Mo O O O Mo O O O O Mo O O O O", "tags": "01110110100100100000110011110000010110001101001101000110001101001101100012212112121121211212222111121122221221122221211121122112121112212211212211111111111111111111111111111", "positions_angstrom": [[3.617, 1.126, 7.158], [10.384, 2.786, 10.617], [7.452, 2.071, 10.768], [7.897, 0.794, 9.886], [2.63, 7.328, 5.332], [6.782, 5.687, 11.543], [2.642, 1.649, 11.204], [6.095, 4.151, 5.568], [9.462, 9.73, 15.792], [1.507, 3.139, 5.954], [9.418, 0.23, 5.785], [2.013, 8.477, 9.707], [2.141, 4.634, 5.715], [0.182, 6.115, 5.777], [6.411, 2.922, 9.839], [10.441, 2.784, 5.622], [6.279, 2.517, 5.759], [1.749, 6.162, 6.108], [7.219, 9.412, 6.637], [8.988, 1.961, 7.708], [2.576, 0.022, 11.551], [8.874, 2.729, 11.288], [2.459, 2.173, 5.058], [8.832, 9.543, 6.738], [6.996, 6.646, 12.803], [4.332, 8.583, 10.794], [5.818, 9.925, 13.869], [2.058, 7.975, 12.176], [9.32, 8.074, 6.342], [2.61, 7.685, 8.427], [4.846, 8.746, 6.098], [6.202, 2.205, 7.358], [6.778, 5.261, 6.559], [2.18, 1.522, 15.428], [9.443, 6.507, 6.713], [10.447, 1.442, 9.693], [6.506, 1.738, 12.016], [1.699, 2.822, 7.549], [9.465, 6.393, 8.345], [7.808, 2.2, 5.307], [0.667, 7.059, 12.258], [5.778, 6.4, 10.499], [3.26, 8.761, 5.875], [0.027, 6.686, 10.812], [5.09, 1.649, 5.042], [9.194, 1.832, 6.083], [2.868, 1.61, 9.612], [2.757, 8.96, 11.071], [9.324, 9.931, 8.236], [8.172, 5.502, 10.67], [3.969, 6.852, 8.741], [2.619, 8.9, 7.352], [6.53, 4.688, 8.059], [3.239, 9.053, 17.55], [5.392, 2.86, 12.469], [3.077, 2.262, 8.185], [6.088, 8.315, 7.004], [6.265, 6.781, 6.514], [9.594, 5.71, 9.878], [1.254, 2.513, 11.511], [3.602, 1.123, 5.527], [3.904, 2.447, 11.862], [8.343, 5.433, 6.214], [1.749, 6.509, 7.715], [1.245, 0.588, 14.528], [4.702, 7.775, 15.504], [5.746, 3.326, 8.436], [9.169, 0.877, 8.89], [5.064, 7.568, 9.718], [5.972, 8.356, 8.637], [3.092, 10.142, 5.024], [4.138, 3.494, 8.285], [8.537, 4.558, 15.579], [0.544, 7.58, 23.13], [0.593, 9.332, 25.085], [9.244, 3.701, 20.127], [1.958, 9.33, 23.61], [5.875, 5.104, 16.634], [4.186, 2.518, 21.412], [7.207, 2.323, 23.628], [0.6, 7.57, 21.045], [5.796, 0.578, 23.14], [7.909, 2.302, 19.449], [3.202, 5.67, 14.907], [9.799, 4.074, 24.72], [1.793, 7.631, 19.509], [8.651, 9.328, 25.15], [8.215, 5.679, 19.68], [8.835, 6.305, 17.846], [8.319, 4.073, 23.342], [7.888, 1.372, 14.972], [7.207, 5.824, 23.628], [3.394, 9.328, 25.144], [8.653, 5.827, 25.15], [1.958, 2.329, 23.607], [7.015, 9.237, 21.562], [0.384, 0.422, 21.014], [1.184, 2.272, 21.333], [7.302, 7.65, 19.732], [7.21, 9.325, 23.624], [1.753, 9.353, 21.473], [4.508, 9.499, 21.111], [5.837, 2.323, 25.1], [5.792, 4.073, 23.142], [1.957, 5.83, 23.61], [3.073, 7.58, 23.326], [8.615, 9.358, 18.284], [8.322, 7.575, 23.336], [9.797, 7.576, 24.72], [5.392, 4.046, 21.065], [4.372, 5.887, 21.366], [5.793, 7.569, 23.141], [8.652, 2.323, 25.153], [9.799, 0.577, 24.719], [5.838, 5.822, 25.101], [5.585, 0.961, 15.021], [0.542, 4.079, 23.128], [5.289, 0.918, 20.944], [6.808, 0.312, 19.542], [9.882, 6.043, 20.662], [0.594, 2.329, 25.086], [0.535, 4.164, 20.939], [6.923, 2.38, 21.469], [4.54, 4.077, 24.722], [5.837, 9.326, 25.091], [3.154, 5.955, 19.641], [6.964, 5.653, 21.336], [3.076, 0.578, 23.324], [5.853, 2.649, 19.365], [4.541, 7.576, 24.722], [2.138, 3.001, 14.644], [4.339, 7.652, 19.504], [3.085, 9.37, 19.616], [3.072, 4.082, 23.326], [0.593, 5.827, 25.086], [2.396, 2.087, 18.714], [0.547, 0.583, 23.128], [4.542, 0.576, 24.72], [4.806, 4.836, 19.219], [7.388, 4.264, 18.432], [8.324, 0.576, 23.333], [5.631, 7.61, 21.029], [3.395, 2.329, 25.137], [3.395, 5.83, 25.141], [0.478, 9.265, 14.439], [8.079, 9.497, 19.891], [7.736, 5.676, 16.53], [1.068, 5.626, 12.999], [3.081, 6.271, 17.542], [3.742, 3.186, 17.574], [1.636, 1.758, 16.964], [8.265, 0.408, 16.36], [9.048, 0.812, 20.362], [3.874, 0.793, 19.347], [6.269, 8.006, 14.056], [0.737, 5.151, 15.843], [6.088, 2.334, 16.731], [5.311, 2.667, 14.05], [1.76, 5.818, 21.448], [3.218, 7.662, 16.433], [1.89, 4.045, 19.448], [5.995, 4.326, 12.044], [6.658, 10.205, 16.541], [1.76, 4.815, 14.557], [1.403, 0.333, 19.337], [1.765, 7.97, 15.472], [9.706, 9.032, 20.822], [7.471, 7.118, 15.572], [5.444, 3.644, 17.683], [10.369, 4.245, 9.867], [3.684, 0.936, 15.534], [10.176, 7.953, 13.16], [8.682, 1.576, 17.726]]}, "run_times": ["melt and quench of 2 cells with the learned potential PET-MAD, 64 runs (173 atoms): 3,303 to 6,552 s each on 4 vCPUs (AMD EPYC).", "r²SCAN relaxation, 128 runs (173 atoms): 122 to 1,024 s each on 16 vCPUs (AMD EPYC, Intel Xeon).", "HSE06 single point, 3 runs (173 atoms): 577 to 1,211 s each on 16 vCPUs (AMD EPYC, Intel Xeon)."]}